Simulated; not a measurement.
{"formula": "TiS", "space_group": "P6_3/mmc", "property": "optical response and colour of a metal", "method": {"name": "r²SCAN", "program": "dft", "known_error": "In our tests on 21 metals, its reflectance near 633 nm missed the measured one by 4 percentage points in the median, but by 19 to 28 in copper, TiN and AuAl₂, and in an earlier test by 38 in VN."}, "notes": ["The spectrum is that of independent particles, without local fields or spin–orbit coupling. The free electrons' damping isn't calculated, but taken as 0.1 eV. The transitions between bands are smeared by 0.1 eV, and their lifetimes, which would smooth peaks and dips, are left out.", "A reflectance is a flat surface's at normal incidence, and the colour is that of its mirror reflection in daylight. They and ε are means over polarisations. The film is free-standing and has that mean ε, and the sunlight is AM1.5G. The sphere is far smaller than the wavelength, and a value for a range is a mean over photon energy.", "The lowest plasmon is taken as the first energy at which ε₁ rises through zero with an ε₂ under 2, or under 5 if that zero is sharp. The strongest peak of energy loss can lie far higher.", "The remaining notes are on the crystal's structure and ground state.", "A real form can lie above another if it is made at high pressure or temperature. DFT can also misrank two forms, as r²SCAN puts rutile above anatase, and hcp Co above bcc."], "structure": {"cell": {"a": 3.266, "c": 6.418}, "sites": [["Ti", "2a", 0, 0, 0], ["S", "2c", "1/3", "2/3", 0.25]], "relaxed_in": "r²SCAN", "starting_structure": "a measured one from the Crystallography Open Database"}, "values": {"unscreened_plasma_energy_of_free_electrons_eV": 3.38, "polarisation_of_plasmon_and_onset": "none, as they are those of the mean ε", "interband_onset_eV": null, "reflectance_percent": {"450 nm": 51, "550 nm": 54, "633 nm": 56, "650 nm": 57}, "permittivity_at_633_nm": {"ε1": -4.0, "ε2": 18}, "interband_ε2": {"0.5 eV": 75, "0.75 eV": 51, "1 eV": 35, "1.25 eV": 29, "1.5 eV": 25, "2 eV": 18, "3 eV": 9.4, "5 eV": 5.2}, "plasmonic_quality_−ε1/ε2_at_633_nm": 0.22, "colour_CIELAB": {"L*": 79, "a*": 0, "b*": 3, "C*": 3}, "sunlight_absorbed_by_an_opaque_piece_percent": 41, "daylight_through_a_10_nm_film_percent": 28, "absorption_of_a_small_sphere_in_water_um2_per_um3": {"400 to 700 nm": 20, "700 to 1350 nm": 5.4}, "mean_interband_ε2_from_800_to_2500_nm": 40}, "ground_state": {"method": "r²SCAN", "program": "dft", "energy_above_hull_meV_per_atom": 65, "magnetic_order": "none"}, "notes_on_the_results": {"notes": ["The mean ε₁ first rises through zero at 3.50 eV, but with an ε₂ of 5.7 that is too damped to count as a plasmon. The lowest zero that is sharp, or has little loss, is the plasmon at 5.03 eV.", "Up to 8 eV, the mean ε₂ of the transitions between bands has local peaks of 8.6 at 4.6 eV and 8.5 at 7.4 eV. It is already over 1 at 0.3 eV, the lowest energy that is looked at, so no onset is given. A clear window, in which it stays under 1 just above the plasmon, is looked for only where the plasmon lies under 5 eV.", "At 633 nm, depending on the polarisation, it reflects 59% across c and 52% along c, a contrast of 6 points by the unrounded values.", "Between 0.5 and 5 eV, a small sphere of it in water absorbs with its most prominent peak at 3.37 eV, where its cross-section for each volume is 57 μm² per μm³ and ε is −2.2 + 4.8i for the polarisation that absorbs most. The sphere's plasmon needs ε₁ near −3.5 and a small ε₂.", "From 2.32 eV to 3.11 eV, ε₁ is negative for one polarisation and positive for another, and that is the widest of several such stretches. But to count as hyperbolic it has to be larger in size than ε₂ in both, and no such range is 0.05 eV wide. Within that stretch it comes nearest at 2.84 eV, where ε is −5.8 + 9.3i across c and 4.0 + 11i along c.", "The remaining notes are on the crystal's structure and ground state.", "The crystal lies 65 meV per atom above another structure of this formula, one from the Materials Project in space group P-6m2."]}, "run_times": {"this_property": ["r²SCAN single point with independent-particle optics (4 atoms, 1,183 k-points, 29 empty bands): 6.4 min on 4 vCPUs (AMD EPYC)."]}}